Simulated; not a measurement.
{"formula": "EuMnNH2", "space_group": "P4/mmm", "property": "plasma frequency and Fermi velocity", "method": {"name": "r²SCAN", "program": "The DFT code and BoltzTraP2 26.3.1", "known_error": "In our tests on 28 metals, its plasma frequencies missed the measured ones by 13% in the median and were mostly too high, most of all in the magnets Fe and FeSn, at 1.7 and 2.6 times the measured."}, "notes": ["BoltzTraP2 interpolated the bands from 655 irreducible k-points. The sums over the Fermi surface are at 300 K, without spin–orbit coupling. The plasma frequency is Drude's, unscreened. All electrons are taken to have one mean free path λ, which isn't calculated. Correlations that make electrons heavier are left out.", "r²SCAN puts europium's filled 4f states too high, so the real crystal may be a semiconductor, with no Fermi surface.", "These are the figures of the magnetic order that is given, and can change much with that order.", "The remaining notes are on the crystal's structure and ground state.", "r²SCAN can make the volume of a compound of divalent Eu 5% too small.", "r²SCAN can give a metal moments that are too large, or that the real one lacks, and can choose the wrong order."], "caution": "The crystal's structure or ground state is in some doubt; see the notes after the results.", "values": {"plasma_frequency_eV": 1.96, "rms_fermi_velocity_1e5_m_per_s": 1.77, "resistivity_times_mean_free_path_1e-16_ohm_m2": 26.8, "lowest_plasma_frequency_eV": 0.73, "highest_plasma_frequency_eV": 2.35, "resistivity_times_mean_free_path_along_best_axis_1e-16_ohm_m2": 19.0, "resistivity_times_mean_free_path_along_worst_axis_1e-16_ohm_m2": 148}, "structure": {"cell": {"a": 3.649, "c": 3.833}, "sites": [["Eu", "1a", 0, 0, 0], ["Mn", "1d", 0.5, 0.5, 0.5], ["N", "1c", 0.5, 0.5, 0], ["H", "2e", 0, 0.5, 0.5]], "relaxed_in": "r²SCAN", "starting_structure": "a calculated one, made by putting other elements into a structure from the Materials Project or the Crystallography Open Database and relaxing it with the learned potential PET-OMat"}, "ground_state": {"method": "r²SCAN", "program": "dft", "energy_above_hull_meV_per_atom": 0, "magnetic_order": "antiferromagnetic"}, "notes_on_the_results": {"notes": ["The plasma frequency is 2.35 eV in the ab plane and 0.73 along c, with a root mean square of 1.96. On their own k-mesh, these sums have 0.48 states per eV and atom at the Fermi level.", "The resistivity times λ is 19.0 × 10⁻¹⁶ Ω m² in the ab plane and 148 along c, with a harmonic mean of 26.8.", "The remaining notes are on the crystal's structure and ground state.", "In its magnetic order, a distortion shifts atoms by up to 0.01 Å, which is averaged out in the structure that is given.", "r²SCAN puts europium's filled 4f states too high, which often closes a gap. In that functional the crystal's electrons nearly fill whole bands, so the real one may well be a semiconductor."]}, "run_times": {"this_property": ["r²SCAN single point with band energies, 8 runs (20 atoms, 490 k-points, spin-polarised): from 28 s (bands at 50 k-points) to 3.0 min (bands at 320 k-points) on 16 vCPUs (Intel Xeon), summing to 9.4 min.", "BoltzTraP2, band interpolation and Boltzmann transport, 4 runs (20 atoms, 24 bands): from 6 s (50 irreducible k-points) to 14 s (655 irreducible k-points) on 4 vCPUs (AMD EPYC), summing to 36 s.", "Together these used 2.6 vCPU-hours."]}}